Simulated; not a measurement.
{"formula": "YNiGa3Ge", "space_group": "I4mm", "property": "optical response and colour of a metal", "method": {"name": "r²SCAN", "program": "dft", "known_error": "In our tests on 21 metals, its reflectance near 633 nm missed the measured one by 4 percentage points in the median, but by 19 to 28 in copper, TiN and AuAl₂, and in an earlier test by 38 in VN."}, "notes": ["The spectrum is that of independent particles, without local fields or spin–orbit coupling. The free electrons' damping isn't calculated, but taken as 0.1 eV. The transitions between bands are smeared by 0.1 eV, and their lifetimes, which would smooth peaks and dips, are left out.", "A reflectance is a flat surface's at normal incidence, and the colour is that of its mirror reflection in daylight. They and ε are means over polarisations. The film is free-standing and has that mean ε, and the sunlight is AM1.5G. The sphere is far smaller than the wavelength, and a value for a range is a mean over photon energy.", "The lowest plasmon is taken as the first energy at which ε₁ rises through zero with an ε₂ under 2, or under 5 if that zero is sharp. The strongest peak of energy loss can lie far higher. Over 8 eV ε₁ often grazes zero, so the plasmon can be many eV wide, and another zero could have counted. Its energy hasn't been tested against measurement."], "structure": {"cell": {"a": 4.171, "c": 23.908}, "sites": [["Y", "2a", 0, 0, 0], ["Y", "2a", 0, 0, 0.2978], ["Ni", "2a", 0, 0, 0.1437], ["Ni", "2a", 0, 0, 0.8612], ["Ga", "4b", 0, 0.5, 0.0898], ["Ga", "4b", 0, 0.5, 0.1977], ["Ga", "4b", 0, 0.5, 0.4034], ["Ge", "2a", 0, 0, 0.4947], ["Ge", "2a", 0, 0, 0.7672]], "relaxed_in": "r²SCAN", "starting_structure": "a calculated one from the Materials Project"}, "values": {"unscreened_plasma_energy_of_free_electrons_eV": 4.5, "least_unscreened_plasma_energy_over_polarisations_eV": 2.96, "polarisation_of_plasmon_and_onset": "across c", "lowest_plasmon_eV": 15.14, "interband_onset_eV": null, "reflectance_percent": {"450 nm": 57, "550 nm": 61, "633 nm": 59, "650 nm": 59}, "permittivity_at_633_nm": {"ε1": 1.5, "ε2": 32}, "interband_ε2": {"0.5 eV": 78, "0.75 eV": 44, "1 eV": 29, "1.25 eV": 28, "1.5 eV": 28, "2 eV": 32, "3 eV": 18, "5 eV": 8.5}, "colour_CIELAB": {"L*": 82, "a*": -2, "b*": 3, "C*": 4}, "sunlight_absorbed_by_an_opaque_piece_percent": 37, "daylight_through_a_10_nm_film_percent": 15, "width_of_hyperbolic_range_eV": 0.0, "absorption_of_a_small_sphere_in_water_um2_per_um3": {"400 to 700 nm": 12, "700 to 1350 nm": 4.7}, "mean_interband_ε2_from_800_to_2500_nm": 37}, "ground_state": {"method": "r²SCAN", "program": "dft", "energy_above_hull_meV_per_atom": 24, "magnetic_order": "none"}, "notes_on_the_results": {"notes": ["The free electrons' plasma energy is 4.50 eV (5.1 across c and 3.0 along c). The plasmon is given for light polarised across c, where the crystal conducts best. With the transitions between bands, the lowest plasmon lies at 15.14 eV, where that polarisation's ε₁ rises through zero and ε₂, with the free electrons' part, is 0.31.", "For light polarised across c, the ε₂ of the transitions between bands is already over 1 at 0.3 eV, the lowest energy that is looked at, so no onset is given. A clear window, in which it stays under 1 just above the plasmon, is looked for only where the plasmon lies under 5 eV.", "At 633 nm, by axis, ε is −0.40 + 23i across c and 5.4 + 50i along c. Depending on the polarisation, it reflects 56% across c and 66% along c, a contrast of 10 points.", "The absorption of a small sphere of it in water has no strong, clear peak between 0.5 and 5 eV, but rises to 61 μm² per μm³ by 5 eV. The sphere's plasmon needs ε₁ near −3.5 and a small ε₂.", "From 0.64 eV to 2.00 eV, ε₁ is negative for one polarisation and positive for another. But to count as hyperbolic it has to be larger in size than ε₂ in both, and no such range is 0.05 eV wide. Within that stretch it comes nearest at 1.12 eV, where ε is −17 + 25i across c and 20 + 37i along c."]}, "run_times": {"this_property": ["r²SCAN single point with independent-particle optics (12 atoms, 288 k-points, 166 bands, k·p interpolation between the k-points): 2.5 min on 4 vCPUs (AMD EPYC)."]}}